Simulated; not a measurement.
{"formula": "CuZn(OH)3Cl", "space_group": "P2_1/m", "property": "surface energy and band edges", "of": {"face": "(0 0 1)", "termination": "Cl, with 3 H at 0.20 Å beneath it as cut"}, "method": {"name": "r²SCAN+rVV10 on a slab, with HSE06 for the band edges that are marked so", "program": "dft", "known_error": "Magnets with a gap are untested, and on ten faces of other crystals ionisation energies were on average 0.8 eV too low in r²SCAN and 0.4 eV off in HSE06, and up to 1.7 and 1.1 too low."}, "notes": ["The slab was started in the crystal's magnetic order, and no other was tried at the face.", "Layers, chains or molecules can stay where the learned potential left them, with forces under the limit, so the outer atoms' moves are unsure.", "The moments are sizes, for each element's outermost atoms, however deep those lie. Each is within a sphere whose radius is about 0.4 of its atom's shortest bond, so a change in that bond at the face changes the value by that alone.", "The slab's atoms weren't shaken in DFT, so any distortion that orders the orbitals at the face may have been missed. In our tests with a U on six faces whose ions have a choice of orbitals, shaking lowered two surface energies, by 12 and 23%.", "The slab is bare and stoichiometric. A learned potential (PET-OMat) chose its cut and starting positions, from which r²SCAN+rVV10 relaxed it, with its middle held. A reconstruction may have been missed.", "The remaining notes are on the crystal's structure and ground state.", "Without a U, the gap in r²SCAN+rVV10 of a compound with moments on an open d shell can be several times too narrow.", "r²SCAN+rVV10 can choose the wrong magnetic order, or give one to a crystal that really has none."], "values": {"surface_energy_J_per_m2": 0.31, "ionisation_energy_eV": 5.51, "electron_affinity_eV": 3.94, "ionisation_energy_hse06_eV": 6.72, "electron_affinity_hse06_eV": 2.68, "gap_at_face_eV": 1.57, "tensile_surface_stress_averaged_over_directions_N_per_m": 0.0, "outer_atoms_move_out_from_slab_middle_A": {"Cl": -0.06}, "moment_within_spheres_of_topmost_atoms_μB": {"Cu": 0.7}, "their_moment_within_spheres_in_the_crystal_μB": {"Cu": 0.69}}, "structure": {"cell": {"a": 5.465, "b": 6.329, "c": 5.662, "beta": 91.62}, "sites": [["Cu", "2a", 0, 0, 0], ["Zn", "2e", 0.4902, 0.25, 0.0259], ["O", "2e", 0.1372, 0.25, 0.8464], ["O", "4f", 0.3213, 0.5169, 0.1554], ["H", "2e", 0.0978, 0.25, 0.6783], ["H", "4f", 0.3095, 0.5477, 0.3228], ["Cl", "2e", 0.7996, 0.25, 0.3582]], "relaxed_in": "r²SCAN+rVV10", "starting_structure": "a calculated one from the Materials Project", "slab": {"atoms": 108, "thickness_A": 17.0, "surface_cell": {"a": 6.33, "b": 10.93, "gamma": 90.0}}}, "ground_state": {"method": "r²SCAN+rVV10", "program": "dft", "energy_above_hull_meV_per_atom": 1, "magnetic_order": "antiferromagnetic"}, "notes_on_the_results": {"notes": ["The cut breaks only long contacts and hydrogen bonds, 11.6 H–Cl (2.31 Å) and 5.8 H···Cl (2.40 Å) per nm², for the two new faces together."]}, "run_times": {"this_property": ["The learned potential PET-OMat, first guess at the structure, which DFT may not use (36 atoms): 16 s on 4 vCPUs (AMD EPYC).", "The learned potential PET-OMat, screening and relaxations of candidate slabs, 5 runs: from 10 s (at most 96 atoms) to 32 min (at most 200 atoms, 11 faces) on 16 vCPUs (AMD EPYC), summing to 50 min.", "r²SCAN+rVV10 relaxation in a fixed cell, 6 runs (6 k-points, spin-polarised, cell with vacuum): from 36 s (72 atoms, 4 steps) to 4.0 min (180 atoms, 6 steps) on 16 vCPUs, summing to 9.8 min.", "r²SCAN+rVV10 single point, 12 runs (spin-polarised): from 15 s (36 atoms, 40 k-points) to 2.6 min (180 atoms, 8 k-points, cell with vacuum) on 16 vCPUs, summing to 9.7 min.", "r²SCAN+rVV10 single point with band energies, 4 runs (spin-polarised): from 8 s (36 atoms, 16 k-points, bands at 1 k-point) to 4.7 min (180 atoms, 8 k-points, bands at 14 k-points, cell with vacuum) on 16 vCPUs (AMD EPYC), summing to 9.3 min.", "HSE06 single point with band energies (36 atoms, 16 k-points, bands at 1 k-point, spin-polarised): 75 s on 16 vCPUs (AMD EPYC).", "HSE06 single point, 3 runs (spin-polarised, cell with vacuum): from 1.9 min (72 atoms, 4 k-points) to 4.5 min (72 atoms, 6 k-points) on 16 vCPUs, summing to 8.9 min.", "Together these used 24 vCPU-hours.", "These runs were for 3 cuts of its faces together."]}}